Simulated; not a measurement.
{"formula": "TlBa2YF8", "space_group": "I-4m2", "property": "electric field gradients and quadrupole couplings", "method": {"name": "r²SCAN", "program": "dft", "known_error": "In our tests on 74 crystals, 83 quadrupole couplings of various elements lay typically 10% from the measured ones, and within 25% four times in five, though small ones can be far off."}, "notes": ["The gradients are for atoms at rest. Vzz is the tensor's principal value of largest size. A coupling is the size of eQVzz/h, for the isotope's tabulated quadrupole moment Q (Stone, IAEA, INDC(NDS)-0833, 2021). A site's number counts its element's sites in the structure's order.", "Spin–orbit coupling is left out, which can move the gradients at and beside Tl. In our tests it moved some heavy elements' by next to nothing, and Bi's in Bi₂Se₃ by over half.", "We haven't compared a gradient at Tl with measurement, so the known error doesn't cover it.", "The remaining notes are on the crystal's structure and ground state.", "The gap of a halide in r²SCAN is typically 25 to 35% too narrow, by our tests.", "With spin–orbit coupling a gap in r²SCAN is usually too narrow, so it needn't be nearer the real one than the gap without."], "structure": {"cell": {"a": 5.955, "c": 12.199}, "sites": [["Tl", "2a", 0, 0, 0], ["Ba", "2b", 0, 0, 0.5], ["Ba", "2c", 0, 0.5, 0.25], ["Y", "2d", 0, 0.5, 0.75], ["F", "16j", 0.2184, 0.2673, 0.6408]], "relaxed_in": "r²SCAN", "starting_structure": "a calculated one from the Alexandria database"}, "values": {"sites": {"Tl": {"Vzz_1e21_V_per_m2": -4.35, "asymmetry": 0.0}, "Ba1": {"Vzz_1e21_V_per_m2": -10.1, "asymmetry": 0.0, "Vzz_axis": "along c", "isotope": "137Ba", "quadrupole_coupling_size_MHz": 57.8, "highest_NQR_line_MHz": 28.9}, "Ba2": {"Vzz_1e21_V_per_m2": 12.7, "asymmetry": 0.0, "Vzz_axis": "along c", "isotope": "137Ba", "quadrupole_coupling_size_MHz": 72.6, "highest_NQR_line_MHz": 36.3}, "Y": {"Vzz_1e21_V_per_m2": 0.31, "asymmetry": 0.0}, "F": {"Vzz_1e21_V_per_m2": 2.64, "asymmetry": 0.28}}}, "ground_state": {"method": "r²SCAN", "program": "dft", "energy_above_hull_meV_per_atom": 61, "magnetic_order": "none"}, "run_times": {"this_property": ["r²SCAN single point with electric field gradients (12 atoms, 200 k-points): 26 s on 4 vCPUs (Intel Xeon)."]}}